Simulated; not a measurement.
{"formula": "Ni12Al3As", "space_group": "P4/mmm", "property": "electric field gradients and quadrupole couplings", "method": {"name": "r²SCAN", "program": "our DFT code", "known_error": "In our tests on 74 crystals, none a known magnet or with a U, 83 quadrupole couplings lay typically 10% from the measured ones, but small ones can be far off, and in four salts with nearly degenerate d orbitals Fe's Mössbauer splittings were mostly 1.6 to 3 times too large."}, "notes": ["The gradients are for atoms at rest. Vzz is the tensor's principal value of largest size. A coupling is the size of eQVzz/h, for the isotope's tabulated quadrupole moment Q (Stone, IAEA, INDC(NDS)-0833, 2021). A site's number counts its element's sites in the structure's order.", "The gradients are those of the magnetic state, whose order, uneven filling of the orbitals or slight distortion can give a site a gradient or an asymmetry that the structure's symmetry forbids. Where it makes a site's atoms differ, the largest is given. An NQR line leaves out the hyperfine field of that order, which would split it."], "caution": "Some of these results are doubtful; see the notes after them.", "structure": {"cell": {"a": 3.523, "c": 14.185}, "sites": [["Ni", "1a", 0, 0, 0], ["Ni", "1b", 0, 0, 0.5], ["Ni", "2g", 0, 0, 0.2501], ["Ni", "4i", 0, 0.5, 0.1243], ["Ni", "4i", 0, 0.5, 0.3741], ["Al", "1c", 0.5, 0.5, 0], ["Al", "2h", 0.5, 0.5, 0.2473], ["As", "1d", 0.5, 0.5, 0.5]], "relaxed_in": "r²SCAN", "starting_structure": "a calculated one from the Alexandria database"}, "values": {"sites": {"Ni1": {"Vzz_1e21_V_per_m2": -1.53, "asymmetry": 0.0, "isotope": "61Ni", "quadrupole_coupling_size_MHz": 6.0, "highest_NQR_line_MHz": 3.0}, "Ni2": {"Vzz_1e21_V_per_m2": -6.0, "asymmetry": 0.0, "isotope": "61Ni", "quadrupole_coupling_size_MHz": 23.5, "highest_NQR_line_MHz": 11.8}, "Ni3": {"Vzz_1e21_V_per_m2": -1.85, "asymmetry": 0.0, "isotope": "61Ni", "quadrupole_coupling_size_MHz": 7.25, "highest_NQR_line_MHz": 3.62}, "Ni4": {"Vzz_1e21_V_per_m2": -1.44, "asymmetry": 0.29, "isotope": "61Ni", "quadrupole_coupling_size_MHz": 5.65, "highest_NQR_line_MHz": 2.86}, "Ni5": {"Vzz_1e21_V_per_m2": -3.99, "asymmetry": 0.43, "isotope": "61Ni", "quadrupole_coupling_size_MHz": 15.6, "highest_NQR_line_MHz": 8.05}, "Al1": {"Vzz_1e21_V_per_m2": -0.04}, "Al2": {"Vzz_1e21_V_per_m2": -0.06, "asymmetry": 0.0, "isotope": "27Al", "quadrupole_coupling_size_MHz": 0.224, "highest_NQR_line_MHz": 0.067}, "As": {"Vzz_1e21_V_per_m2": 3.29, "asymmetry": 0.0, "Vzz_axis": "along c", "isotope": "75As", "quadrupole_coupling_size_MHz": 24.8, "highest_NQR_line_MHz": 12.4}}}, "ground_state": {"method": "r²SCAN", "program": "our DFT code", "energy_above_hull_meV_per_atom": 13, "magnetic_order": "antiferromagnetic", "kind_of_order_is_decided_in_this_method": false}, "notes_on_the_results": {"notes": ["By Löwdin's projections, As's p orbital along the axis of Vzz holds 1.22 electrons, and the two across it 1.26 each on average. These counts move charge from anions to cations, so they compare only between sites with like neighbours, and to about 0.03 electron. In our tests an imbalance of under 0.2 electron followed the gradient poorly.", "The gradient at Ni1, Ni2, Ni3, Ni4 and Ni5 is less sure than the known error says. In our repeats of gradients over 0.3 × 10²¹ V/m² that passed our other checks, our DFT code's and VASP's sizes differed by over a quarter at 17 of 48 sites of Ni and 12 of 44 of Ir, against 4% of all others.", "At Ni1, Ni2, Ni3, Ni4, Ni5, Al1 and Al2, a coarser mesh of k-points may change the gradient by up to a quarter, or by 0.04 × 10²¹ V/m² where it is small.", "At Al1 the asymmetry comes out as 0.00, and 27Al's coupling and highest NQR line as 0.136 and 0.041 MHz. Only Vzz is given as a value, and it shows only that the gradient is near zero, since in a metal so small a one may be mostly the k-mesh's noise.", "The remaining notes are on the crystal's structure and ground state.", "The magnetic order is undecided, since the lowest states are too close to rank with confidence. DFT often gives a metal weak moments that the real one lacks, so this one's may not be real."]}, "run_times": {"this_property": ["Our DFT code, r²SCAN single point with electric field gradients, 2 runs (32 atoms, spin-polarised): 52 s (144 k-points) and 91 s (288 k-points) on 16 vCPUs (AMD EPYC).", "Our DFT code, r²SCAN single point (32 atoms, 784 k-points, spin-polarised): 4.0 min on 16 vCPUs (AMD EPYC).", "Together these used 1.7 vCPU-hours."]}}